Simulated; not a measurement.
{"formula": "PdGeSeS2", "space_group": "C2/m", "property": "point defect", "of": {"defect": "Ge on Pd's site"}, "method": {"name": "r²SCAN+rVV10 supercell at one k-point, searched from several starting structures in PBEsol, corrected for its size, and set against HSE06's band edges", "program": "VASP 6.6.1, with our DFT code for the band edges and the permittivity, and pydefect 0.10.1 for the correction"}, "notes": ["Charges from +2 to 0 were calculated, in a supercell of 50 atoms whose images lie 10.1 Å apart. There, at one mean-value k-point, away from Γ, VASP relaxed eleven defect structures with PBEsol, and then, with r²SCAN+rVV10, the best at each charge that the defect held. A relaxation stops, often at its first step in the second functional, once it is predicted to gain under 4 meV more in the first or 8 meV in the second, and that gain is counted. One that runs out of steps may have up to 50 meV left. The size correction (after Kumagai and Oba) uses a static permittivity of 6.4 to 11.7 by axis.", "Only the nearest neighbours are listed, so longer bonds may be left out.", "The remaining notes are on the crystal's structure and ground state.", "The gap in r²SCAN+rVV10 is typically 20 to 30% too narrow, by our tests."], "caution": "Some of these results are doubtful; see the notes after them.", "structure": {"cell": {"a": 14.324, "b": 3.502, "c": 9.364, "beta": 107.33}, "sites": [["Pd", "4i", 0.1174, 0, 0.4823], ["Ge", "4i", 0.4152, 0, 0.1904], ["Se", "4i", 0.4118, 0, 0.7071], ["S", "4i", 0.1294, 0, 0.9646], ["S", "4i", 0.3251, 0, 0.3476]], "relaxed_in": "r²SCAN+rVV10", "starting_structure": "a calculated one from the Open Quantum Materials Database"}, "values": {"host_band_gap_eV": 2.04, "stable_charges": [1, 0], "further_charges_may_be_stable": true, "transition_levels": [{"charges": "+1/0", "above_valence_band_eV": 0.66, "below_conduction_band_eV": 1.38}], "formation_energy_with_fermi_level_at_valence_band_top_eV": {"+2": -0.11, "+1": -0.17, "0": 0.49}, "formation_energy_with_fermi_level_in_mid_gap_eV": 0.49, "growth_for_these_energies": {"favours_the_defect": "most", "chemical_potentials_from_elements_at_0_K_eV": {"Ge": -0.59, "Pd": -0.64}, "in_equilibrium_with": ["solid PdGeS₃ from the Materials Project", "solid GeS₂ from the Materials Project", "solid PdGeS (structure by analogy)"]}, "opposite_growth": {"chemical_potentials_from_elements_at_0_K_eV": {"Ge": -0.6, "Pd": -0.64}, "in_equilibrium_with": ["solid PdGeS₃ from the Materials Project", "solid PdGeSe₃ from Alexandria", "solid PdGeS (structure by analogy)", "solid PdSe₂ (structure by analogy)"], "adds_to_formation_energy_eV": 0.01}, "unpaired_electrons": {"+1": 1, "0": 0}, "capture_of_a_carrier": {"charge_before": 1, "captures": "electron", "zero_phonon_line_eV": 1.38, "relaxation_energy_eV": 0.14, "mean_phonon_energy_meV": 26, "huang_rhys_factor": 5.6, "classical_barrier_to_nonradiative_capture_eV": 2.65, "emission_peak_if_radiative_eV": 1.24, "emission_width_at_300_K_eV": 0.21}}, "ground_state": {"method": "r²SCAN+rVV10", "program": "our DFT code", "energy_above_hull_meV_per_atom": 2, "magnetic_order": "none"}, "notes_on_the_results": {"notes": ["Aligned by the mean electrostatic potential, HSE06's valence-band top lies 0.46 eV below r²SCAN+rVV10's, and its conduction-band bottom 0.34 eV above r²SCAN+rVV10's, whose gap is 1.24 eV with the supercell's settings. Unless it is said below, a deep level stays put while those edges move, so its depth changes by that edge's shift.", "At a charge of +1, with one unpaired electron and 51% of the atoms' spin on one Pd and one Ge, it has 2 S at 2.45 Å, 1 Pd at 2.54 Å and 2 Se at 2.60 to 2.63 Å, where Pd had 2 S at 2.34 Å and 2 Se at 2.44 Å, and lies 0.8 Å off the site. At a charge of 0, it has 2 S at 2.52 Å, 1 Pd at 2.55 Å and 2 Se at 2.67 Å, where Pd had 2 S at 2.34 Å and 2 Se at 2.44 Å, and lies 0.8 Å off the site.", "These energies put the crystal 2 meV per atom above its competing phases of other formulas, which is within the functional's error, so it is taken as level with them, which narrows the chemical potentials' range or fixes them.", "At a charge of +1 the defect can capture an electron from the conduction-band bottom, which frees 1.38 eV. The atoms then move, by 1.9 amu^½ Å in mass-weighted distance, and give 0.14 eV to phonons, so the emission peaks at 1.24 eV. Of that relaxation, 0.03 eV is the correction for the cell's size, mostly for the ions' polarisation beyond it. The motion and its forces are only those within the cell. By the forces that set off that motion, the phonons' mean energy is 26 meV, and so the Huang–Rhys factor is 5.6. That makes the band 0.14 eV wide at half its height in the cold, and 0.21 eV at 300 K. The two states' parabolas cross 2.6 eV up, which is the classical barrier to capture without light. Any error in HSE06's gap passes into these energies. Stiff modes rule the phonons' mean energy, so the Huang–Rhys factor is a lower bound. In our tests in GaN, this method's emission peaks were 0.15 to 0.9 eV too low.", "No run was made at a negative charge, since the search stops where PBEsol shows no level of the defect's own for more electrons, so such a state isn't ruled out.", "With the Fermi level less than 0.17 eV above the valence-band top its energy is below zero, so it would form until it had pushed the Fermi level back."], "on_the_method": {"known_error": "This sort of defect wasn't checked systematically, but donors' levels deeper than 0.1 eV were 0.4 eV from measured ones on average, and anion vacancies' 0.6 eV; formation energies were 0.5 eV off for Schottky and Frenkel pairs, nearly all in halides, and a like calculation of neutral oxygen vacancies was 0.8 eV off."}}, "run_times": {"this_property": ["Our DFT code, r²SCAN single point, 2 runs (10 atoms): 11 s (60 k-points) and 23 s (225 k-points) on 4 vCPUs (AMD EPYC).", "Our DFT code, r²SCAN single point with band energies (10 atoms, 60 k-points, bands at 104 k-points): 9 s on 16 vCPUs (AMD EPYC).", "Our DFT code, r²SCAN single point with band energies, 2 runs (10 atoms, 60 k-points): 13 s (bands at 26 k-points) and 16 s (bands at 32 k-points) on 4 vCPUs (AMD EPYC).", "Our DFT code, HSE06 single point with band energies (10 atoms, 60 k-points, bands at 5 k-points): 2.2 min on 16 vCPUs (Intel Xeon).", "Our DFT code, r²SCAN single point with band energies (10 atoms, 96 k-points, bands at 4 k-points): 10 s on 4 vCPUs (Intel Xeon).", "Our DFT code, r²SCAN DFPT Γ-point phonons, permittivity and Born charges with their ground state (10 atoms, 60 k-points, further k-points of its own for the field's response): 56 s on 16 vCPUs (Intel Xeon).", "pydefect, finite-size charge corrections, 9 runs: 2 s each on 4 vCPUs (Intel Xeon), summing to 18 s.", "Its runs, timed or not, include those on the perfect crystal, and any on an element, but not those behind its hull of competing phases."]}}